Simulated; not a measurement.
{"formula": "RbCaP3O9", "space_group": "P-6c2", "property": "refractive index and optical absorption", "method": {"name": "r²SCAN by independent particles, moved to HSE06's gap, without excitons, local fields, phonons or spin–orbit coupling", "program": "dft", "known_error": "In our tests on 54 crystals with direct gaps over 1.2 eV, it missed the refractive index measured below the gap by 3% on average, while Abbe numbers were about a quarter too high, and absorption near the edge was often only half the measured."}, "notes": ["The onsets share the error of HSE06's gap. In our tests on 19 crystals other than halides to which it gave over 6 eV, HSE06 missed the measured gap, mostly an edge of absorption, by 0.65 eV on average, and was usually too narrow.", "The remaining notes are on the crystal's structure and ground state.", "The gap in r²SCAN is typically 20 to 30% too narrow, by our tests."], "values": {"refractive_index_at_long_wavelengths": 1.52, "electronic_permittivity": 2.32, "refractive_index_at_589_nm": 1.53, "refractive_index_at_589_nm_by_polarisation": {"across c": 1.52, "along c": 1.55}, "birefringence_at_long_wavelengths": 0.025, "birefringence_at_589_nm": 0.026, "abbe_number": 82, "onset_of_direct_absorption_at_1_per_μm_eV": 8.29, "onset_above_band_gap_eV": 1.33, "onset_of_direct_absorption_at_10_per_μm_eV": 9.02, "direct_absorption_at_589_nm_per_μm": 0, "efficiency_of_an_ideal_solar_cell_0.5_μm_thick_by_direct_absorption_percent": 0.0}, "structure": {"cell": {"a": 6.922, "c": 10.51}, "sites": [["Rb", "2a", 0, 0, 0], ["Ca", "2c", "1/3", "2/3", 0], ["P", "6k", 0.4456, 0.0637, 0.25], ["O", "6k", 0.4399, 0.2928, 0.25], ["O", "12l", 0.0541, 0.3992, 0.1285]], "relaxed_in": "r²SCAN", "starting_structure": "a guess, made by putting other elements into another crystal's structure, and relaxing or resizing it with learned potentials"}, "ground_state": {"method": "r²SCAN", "program": "dft", "energy_above_hull_meV_per_atom": 0, "magnetic_order": "none"}, "notes_on_the_results": {"notes": ["Every transition is moved up by 1.16 eV, which makes the least direct gap 7.10 eV, as in HSE06. The band gap in HSE06 is 6.96 eV, and without phonons nothing is absorbed between the two.", "The transition across r²SCAN's least direct gap, at Γ, is weak: its Kane energy 2|p|²/m is 0.21 eV, as a mean over polarisations (0.00 across c and 0.62 along c). The first transition at that point whose mean Kane energy is 1 eV or more lies 1.36 eV higher.", "Direct absorption that is under 1 per μm, but can still matter in a thick piece, begins at the least direct gap of 7.10 eV.", "Some polarisation reaches 1 per μm at 7.44 eV, and at 8.44 eV all of them do, a spread of 0.99 eV. By axis, it is first reached at 8.44 eV across c and 7.44 eV along c. In between, the strongest absorption falls back to 1.6 per μm, at 8.44 eV.", "Up to 14 eV, the mean ε₂, smoothed by 0.1 eV, has peaks of 3.0 at 11.5 eV and 2.3 at 12.8 eV."]}, "run_times": {"this_property": ["HSE06 single point with band energies (28 atoms, 18 k-points, bands at 2 k-points): 36 s on 16 vCPUs (Intel Xeon).", "r²SCAN single point with independent-particle optics (28 atoms, 48 k-points, 195 bands, k·p interpolation between the k-points): 41 s on 4 vCPUs (AMD EPYC).", "r²SCAN single point with independent-particle optics (28 atoms, 48 k-points, 1 k-point for the optics, 71 empty bands): 16 s on 4 vCPUs (AMD EPYC).", "Together these used 13 vCPU-minutes."]}}